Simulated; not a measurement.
{"conductor": "CoAl (CsCl type)", "space_group": "Pm-3m (221)", "shape": "a free-standing (110) film", "atoms_in_the_bare_cut's_repeat": "AlCo", "nominal_thickness_nm_at_PBEsol's_lattice": 0.2, "series": ["The (110) films of CoAl (CsCl type)"], "about": "The ballistic conductance counts the channels that are open along the current, with the atoms at rest. It's the most that this perfect periodic structure could pass, with ideal contacts, and isn't a resistivity: a real line conducts far less once it's longer than a mean free path, and roughness can scatter its surface's states most.", "method": "Plane-wave PAW DFT in VASP, in PBEsol, r²SCAN and RPBE, at 450 eV, with the datasets Al and Co, about 15 Å of vacuum and no dipole correction. The structure is PBEsol's, and in r²SCAN and RPBE it's scaled evenly to that method's own bulk volume, without being relaxed again. The self-consistent run, which gives the work function, has a Gaussian smearing of 0.06 eV, and k-points that span 60 Å or more. In its fixed potential we took the bands and their slopes at 609 k-points in PBEsol, on a mesh that is 2 times as fine near the Fermi level. Our own script then continued each level linearly across its cell of that mesh, found the chemical potential at 300 K, and averaged the number of open channels over the electrons' energies. The bulk's values are calculated likewise, along the same direction. The nominal thickness is that of a layer that holds the conductor's atoms at the bulk's mean volume for an atom. The excess energy is at 0 K, over as much of the bulk crystal as its atoms make. 1 fΩ m² is 10⁻¹⁵ Ω m², and one quantum is 77.5 µS.", "structure_found_by": "It's a flat cut through the crystal. It keeps PBEsol's bulk lattice along its plane, in the shortest repeat. PBEsol relaxed all its atoms, both as cut and from a shaken start with no symmetry. The shaken one ended no lower, to within 3 meV, so PBEsol then relaxed the other. Longer repeats and other packings weren't searched, so it needn't be the lowest form, and a real film might reconstruct or break up. PBEsol's relaxation has 0.1 eV of smearing, and k-points that span 40 Å or more. With those it also tried a start with parallel moments. The cell is 0.208 eV lower with moments, so it was relaxed again with them, and the other methods start from those. Each method's final run also started from larger moments, whose state is taken, with no further relaxation, if it's over 3 meV lower. Another magnetic order may be lower still.", "tests": "Our sums gave free electrons' exact conductance within 1% in one, two and three dimensions, but they can miscount at a node or a small gap, usually upwards, unless the mesh there is very fine. Several metals' bulk conductances are within about 1% of those that a second code, our DFT code, gave by another method, and CoSi's and CuAl2's within 3%. A finer mesh moved most tested bulks' by at most about 1%. In seven films, of Cu, Ru, Mo, NiAl, MoP, CoSi and NbAs, a cutoff of 600 eV, 5 Å more vacuum, denser k-points or a finer mesh for the bands moved r²SCAN's conductance by at most 1.1%, its excess energy by 0.4% and its work function by 0.03 eV (0.7%). ", "lab_check": "The conductance hasn't been checked against measurements. The work functions missed our check, on 24 clean faces of ten elements, in films of 1.5 nm or more, against Derry, Kern and Worth's recommended values (as arXiv:1902.07811 quotes them). On average r²SCAN's were 0.28 eV (5.9%) off, PBEsol's 0.20 eV (4.2%) and RPBE's 0.41 eV (8.7%), mostly too low, where our mark was 5%. Their changes between faces were 38 to 43% off, against a mark of 35%, though about 89% had the right sign.", "results": {"PBEsol": {"ballistic_conductance_along": {"[001]": {"in_quanta_of_2e2_over_h_per_nm_of_width": 3.64, "per_area_of_the_cross_section_per_fOhm_m2": 1.41, "the_bulk's_per_fOhm_m2": 0.486, "over_the_bulk's": 2.9, "quanta_with_the_chemical_potential_shifted_by_eV": {"-0.2": 3.4, "-0.1": 3.41, "+0.1": 3.83, "+0.2": 3.57}, "percent_in_the_up_spin": 36, "conductivity_over_the_bulk's_if_all_states_had_one_lifetime": 1.85}, "[1-10]": {"in_quanta_of_2e2_over_h_per_nm_of_width": 4.53, "per_area_of_the_cross_section_per_fOhm_m2": 1.76, "the_bulk's_per_fOhm_m2": 0.436, "over_the_bulk's": 4.03, "quanta_with_the_chemical_potential_shifted_by_eV": {"-0.2": 4.6, "-0.1": 4.71, "+0.1": 4.26, "+0.2": 4.26}, "percent_in_the_up_spin": 54, "conductivity_over_the_bulk's_if_all_states_had_one_lifetime": 5.89}}, "density_of_states_at_the_chemical_potential_per_eV_and_atom_of_the_conductor": 1.6, "the_bulk's_density_of_states": 0.343, "work_function_eV": 4.65, "excess_energy_eV_per_atom": 1.642, "excess_energy_per_nominal_surface_J_m2": 2.33, "moments_in_the_atoms'_spheres_muB": {"least": -0.04, "most": 1.17, "sum": 1.13}}, "r²SCAN": {"lengths_scaled_by": 0.9994, "ballistic_conductance_along": {"[001]": {"in_quanta_of_2e2_over_h_per_nm_of_width": 2.55, "per_area_of_the_cross_section_per_fOhm_m2": 0.989, "the_bulk's_per_fOhm_m2": 0.416, "over_the_bulk's": 2.38, "quanta_with_the_chemical_potential_shifted_by_eV": {"-0.2": 2.44, "-0.1": 2.49, "+0.1": 2.96, "+0.2": 3.46}, "percent_in_the_up_spin": 74, "conductivity_over_the_bulk's_if_all_states_had_one_lifetime": 3.89}, "[1-10]": {"in_quanta_of_2e2_over_h_per_nm_of_width": 2.87, "per_area_of_the_cross_section_per_fOhm_m2": 1.11, "the_bulk's_per_fOhm_m2": 0.379, "over_the_bulk's": 2.94, "quanta_with_the_chemical_potential_shifted_by_eV": {"-0.2": 2.74, "-0.1": 2.81, "+0.1": 3.14, "+0.2": 3.71}, "percent_in_the_up_spin": 78, "conductivity_over_the_bulk's_if_all_states_had_one_lifetime": 5.99}}, "density_of_states_at_the_chemical_potential_per_eV_and_atom_of_the_conductor": 0.324, "the_bulk's_density_of_states": 0.299, "work_function_eV": 4.35, "excess_energy_eV_per_atom": 1.397, "excess_energy_per_nominal_surface_J_m2": 1.99, "moments_in_the_atoms'_spheres_muB": {"least": -0.03, "most": 1.77, "sum": 1.74}}, "RPBE": {"lengths_scaled_by": 1.0172, "ballistic_conductance_along": {"[001]": {"in_quanta_of_2e2_over_h_per_nm_of_width": 2.4, "per_area_of_the_cross_section_per_fOhm_m2": 0.914, "the_bulk's_per_fOhm_m2": 0.467, "over_the_bulk's": 1.96, "quanta_with_the_chemical_potential_shifted_by_eV": {"-0.2": 3.27, "-0.1": 2.58, "+0.1": 2.43, "+0.2": 2.72}, "percent_in_the_up_spin": 56, "conductivity_over_the_bulk's_if_all_states_had_one_lifetime": 1.75}, "[1-10]": {"in_quanta_of_2e2_over_h_per_nm_of_width": 4.48, "per_area_of_the_cross_section_per_fOhm_m2": 1.71, "the_bulk's_per_fOhm_m2": 0.419, "over_the_bulk's": 4.09, "quanta_with_the_chemical_potential_shifted_by_eV": {"-0.2": 4.3, "-0.1": 4.42, "+0.1": 4.57, "+0.2": 4.52}, "percent_in_the_up_spin": 54, "conductivity_over_the_bulk's_if_all_states_had_one_lifetime": 6.78}}, "density_of_states_at_the_chemical_potential_per_eV_and_atom_of_the_conductor": 0.6, "the_bulk's_density_of_states": 0.374, "work_function_eV": 4.24, "excess_energy_eV_per_atom": 1.296, "excess_energy_per_nominal_surface_J_m2": 1.78, "moments_in_the_atoms'_spheres_muB": {"least": -0.04, "most": 1.24, "sum": 1.2}}}, "agreement_on_the_conductance_per_area": {"[001]": {"range_across_methods_as_percent_of_their_mean": 45, "it_is": "above the bulk's in every method"}, "[1-10]": {"range_across_methods_as_percent_of_their_mean": 42, "it_is": "above the bulk's in every method"}}, "inside_the_film": {"about": "In PBEsol. The shares of the conductance along [001] weigh each state by its projections on the atoms' spheres, which favour d orbitals.", "layers": 1, "percent_of_the_conductance_by_layer_from_the_top": [["AlCo", 100.0]]}, "structure_in_PBEsol": {"repeat_A": [[2.8232, 0.0, 0.0], [0.0, 3.9926, 0.0]], "currents'_directions": {"[001]": [1.0, 0.0, 0.0], "[1-10]": [0.0, 1.0, 0.0]}, "atoms_A": [["Al", 1.412, 1.996, 7.5], ["Co", 0.0, 0.0, 7.5]], "their_moments_muB": [-0.03, 1.19]}, "run_times": ["PBEsol relaxation of a bulk crystal, in VASP (2 atoms): 5 s on 16 vCPUs (AMD EPYC).", "PBEsol bands of a bulk crystal, in VASP (2 atoms): 82 s on 16 vCPUs (AMD EPYC).", "r²SCAN relaxation of a bulk crystal, in VASP, 2 runs (2 atoms): 16 to 30 s each on 16 vCPUs (AMD EPYC).", "r²SCAN bands of a bulk crystal, in VASP (2 atoms): 194 s on 16 vCPUs (AMD EPYC).", "RPBE relaxation of a bulk crystal, in VASP, 2 runs (2 atoms): 6 to 12 s each on 16 vCPUs (AMD EPYC).", "RPBE bands of a bulk crystal, in VASP (2 atoms): 70 s on 16 vCPUs (AMD EPYC).", "PBEsol relaxation of a film, in VASP, 4 runs (2 atoms): 12 to 38 s each on 16 vCPUs (AMD EPYC).", "PBEsol single point of a film, in VASP, 2 runs (2 atoms): 32 to 63 s each on 16 vCPUs (AMD EPYC).", "PBEsol bands of a film, in VASP (2 atoms): 297 s on 16 vCPUs (AMD EPYC).", "PBEsol single point of a bulk crystal, in VASP (2 atoms): 19 s on 16 vCPUs (AMD EPYC).", "r²SCAN bands of a film, in VASP (2 atoms): 609 s on 16 vCPUs (AMD EPYC).", "r²SCAN single point of a film, in VASP (2 atoms): 642 s on 16 vCPUs (AMD EPYC).", "r²SCAN single point of a bulk crystal, in VASP (2 atoms): 67 s on 16 vCPUs (AMD EPYC).", "RPBE bands of a film, in VASP (2 atoms): 274 s on 16 vCPUs (Intel Xeon).", "RPBE single point of a film, in VASP (2 atoms): 48 s on 16 vCPUs (AMD EPYC).", "RPBE single point of a bulk crystal, in VASP (2 atoms): 67 s on 16 vCPUs (AMD EPYC)."]}